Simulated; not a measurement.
{"formula": "BaCeAuSe3", "space_group": "Cmcm", "property": "orbital make-up of the electronic states", "method": {"name": "r²SCAN+rVV10, with Löwdin's projections of the states", "program": "our DFT code", "known_error": "In our tests on 61 crystals, our DFT code and VASP agreed within 0.05 eV on a centre and 1 point on a share nine times in ten, but another choice of orbitals often changes a share by 10 to 60% of itself, and typically moves a centre by 0.1 eV, or by 0.3 for an early metal's d and 0.7 for a metal's p."}, "notes": ["Our DFT code projects the states on free atoms' orbitals, made orthogonal by Löwdin's method, and our own script averages over energy, so counts and shares are approximate.", "A shell's centre is the mean energy of the middle 80% of its filled states, over all its element's atoms, and its marks are the means around their 10% and 90% points. Its count includes its share of the bonds, so a formally empty shell has one too.", "Energies are from the valence-band top, and states are counted down to −12 eV, or −17 for Ba 5p, Ce 5d and Se 4p. A shell may have gaps between its marks, so its centre is a mean and needn't be a level. Weight in a distant band can pull a mark far out, and the centre too.", "The shares of the highest filled and the lowest empty state are means over any states that are degenerate with them. Those within 0.3 eV can differ, since a flatter band nearby can outweigh that state.", "The rest of the states lies in shells that aren't named, such as most elements' outer s, or in no orbital, as between the atoms. Most metals' empty p shells aren't projected on, so their neighbours' counts and shares take in part of that weight.", "The empty d shell of Ba is projected on for the shares, and not for the counts.", "The d shells of Ba and Ce are wide enough to take in part of the neighbours' states, so their weight in the filled states can be too high.", "The remaining notes are on the crystal's structure and ground state.", "r²SCAN leaves the 4f electron of trivalent Ce at the Fermi level, which can make an insulator a metal. A partly filled 4f shell has several states in r²SCAN, and a calculation can end in one that is up to 0.1 eV per atom above the lowest.", "r²SCAN+rVV10 can choose the wrong magnetic order, or give one to a crystal that really has none."], "caution": "The crystal's structure or ground state is in some doubt; see the notes after the results.", "values": {"filled_shells": {"Ba 5p": {"electrons_per_atom": 6.0, "centre_eV": -13.77, "lower_mark_eV": -14.4, "upper_mark_eV": -12.8}, "Ce 5d": {"electrons_per_atom": 1.9, "centre_eV": null, "lower_mark_eV": null, "upper_mark_eV": -1.9}, "Ce 4f": {"electrons_per_atom": 1.3, "centre_eV": -0.24, "lower_mark_eV": -2.0, "upper_mark_eV": 0.0}, "Au 5d": {"electrons_per_atom": 9.6, "centre_eV": -4.51, "lower_mark_eV": -5.4, "upper_mark_eV": -2.0}, "Se 4p": {"electrons_per_atom": 4.8, "centre_eV": -3.15, "lower_mark_eV": -5.4, "upper_mark_eV": -1.6}}, "shares_within_0.3_eV_of_the_valence_band_top_percent": {"Ce 4f": 98, "Se 4p": 1}, "shares_within_0.3_eV_of_the_conduction_band_bottom_percent": {"Ce 4f": 82, "Ce 5d": 5, "Ba 5d": 5, "Se 4p": 3, "Au 5d": 1, "the rest": 4}, "shares_of_the_highest_filled_state_percent": {"Ce 4f": 98, "Se 4p": 1, "Au 5d": 1}, "shares_of_the_lowest_empty_state_percent": {"Ce 4f": 51, "Ba 5d": 18, "Se 4p": 7, "the rest": 25}}, "structure": {"cell": {"a": 4.314, "b": 14.122, "c": 10.953}, "sites": [["Ba", "4c", 0, 0.2495, 0.25], ["Ce", "4a", 0, 0, 0], ["Au", "4c", 0, 0.5342, 0.25], ["Se", "4c", 0, 0.9201, 0.25], ["Se", "8f", 0, 0.3579, 0.5574]], "relaxed_in": "r²SCAN+rVV10", "starting_structure": "a calculated one from the Open Quantum Materials Database"}, "ground_state": {"method": "r²SCAN+rVV10", "program": "our DFT code", "energy_above_hull_meV_per_atom": 0, "magnetic_order": "antiferromagnetic", "kind_of_order_is_decided_in_this_method": false}, "notes_on_the_results": {"notes": ["Part of Ce 5d lies far down, among the s bands, which pull its lower mark down to −11.8 eV, and can pull its centre too, which comes out at −4.07 eV, so neither is given as a value.", "The highest energy at which Ba 5p holds most of the states is −13.60 eV, with no empty range between that and the next filled states.", "These states are calculated without spin–orbit coupling, which would split Au 5d, Ba 5p, Ce 4f and Se 4p.", "The remaining notes are on the crystal's structure and ground state.", "The magnetic order is undecided, since the states that were compared may fill their orbitals differently.", "Beside the open 4f shell of trivalent Ce, the gap in r²SCAN+rVV10 usually opens at the 4f levels, and one of this size was typically a third of HSE06's in our tests."]}, "run_times": {"this_property": ["Our DFT code, r²SCAN+rVV10 single point with density of states, 2 runs (24 atoms, 48 k-points, 280-point k-mesh for the density of states, spin-polarised): 2.9 to 4.2 min each on 16 vCPUs (Intel Xeon).", "Of these, the runs added for the analysis of the shells (methods run: r²SCAN+rVV10) used 46 vCPU-minutes.", "Of these, the runs added for the analysis of the band edges (methods run: r²SCAN+rVV10) used 66 vCPU-minutes.", "A calculation may also rest on runs that weren't added for it."]}}